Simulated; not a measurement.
{"formula": "TaSe2", "space_group": "P-1", "property": "electric field gradients and quadrupole couplings", "method": {"name": "r²SCAN+rVV10", "program": "dft", "known_error": "In our tests on 74 crystals, none a known magnet or with a U, 83 quadrupole couplings lay typically 10% from the measured ones, but small ones can be far off, and in four salts with nearly degenerate d orbitals Fe's Mössbauer splittings were mostly 1.6 to 3 times too large."}, "notes": ["The gradients are for atoms at rest. Vzz is the tensor's principal value of largest size. A coupling is the size of eQVzz/h, for the isotope's tabulated quadrupole moment Q (Stone, IAEA, INDC(NDS)-0833, 2021). A site's number counts its element's sites in the structure's order.", "Spin–orbit coupling is left out, which can move the gradients at and beside Ta. In our tests it moved some heavy elements' by next to nothing, and Bi's in Bi₂Se₃ by over half.", "The gradients are those of the magnetic state, whose order, uneven filling of the orbitals or slight distortion can give a site a gradient or an asymmetry that the structure's symmetry forbids. Where it makes a site's atoms differ, the largest is given. An NQR line leaves out the hyperfine field of that order, which would split it.", "The remaining notes are on the crystal's structure and ground state.", "A crystal with this formula and space group has been made, but this one began from another, predicted structure, and needn't have the same arrangement of atoms."], "caution": "Some of these results are doubtful; see the notes after them.", "values": {"sites": {"Ta1": {"Vzz_1e21_V_per_m2": -15.5, "asymmetry": 0.82, "Vzz_axis": "at 57° to its shortest bond (to Se)", "isotope": "181Ta", "quadrupole_coupling_size_MHz": 1190, "highest_NQR_line_MHz": 237}, "Ta2": {"Vzz_1e21_V_per_m2": -14.4, "asymmetry": 0.27, "Vzz_axis": "at 52° to its shortest bond (to Se)", "isotope": "181Ta", "quadrupole_coupling_size_MHz": 1102, "highest_NQR_line_MHz": 234}, "Ta3": {"Vzz_1e21_V_per_m2": -13.7, "asymmetry": 0.7, "Vzz_axis": "at 45° to its shortest bond (to Se)", "isotope": "181Ta", "quadrupole_coupling_size_MHz": 1053, "highest_NQR_line_MHz": 214}, "Se1": {"Vzz_1e21_V_per_m2": -4.36, "asymmetry": 0.88}, "Se2": {"Vzz_1e21_V_per_m2": -7.92, "asymmetry": 0.38}, "Se3": {"Vzz_1e21_V_per_m2": 5.34, "asymmetry": 0.45}, "Se4": {"Vzz_1e21_V_per_m2": -7.56, "asymmetry": 0.49}, "Se5": {"Vzz_1e21_V_per_m2": -3.9, "asymmetry": 0.94}}}, "structure": {"cell": {"a": 6.047, "b": 7.214, "c": 8.7, "alpha": 109.43, "beta": 109.73, "gamma": 90.72}, "sites": [["Ta", "1a", 0, 0, 0], ["Ta", "2i", 0.1831, 0.3688, 0.3691], ["Ta", "2i", 0.4103, 0.8188, 0.8184], ["Se", "2i", 0.0913, 0.7425, 0.5015], ["Se", "2i", 0.1269, 0.6441, 0.9135], ["Se", "2i", 0.2758, 0.1622, 0.8907], ["Se", "2i", 0.3208, 0.0337, 0.3038], ["Se", "2i", 0.4928, 0.5444, 0.3055]], "relaxed_in": "r²SCAN+rVV10", "starting_structure": "a calculated one from the Alexandria database"}, "ground_state": {"method": "r²SCAN+rVV10", "program": "dft", "energy_above_hull_meV_per_atom": 21, "magnetic_order": "ferromagnetic", "kind_of_order_is_decided_in_this_method": false}, "notes_on_the_results": {"notes": ["By Löwdin's projections, Ta1's d orbitals hold 4.03 electrons, and dxy + dx²−y² − (dxz + dyz)/2 − dz² is −0.17, with z along the axis of Vzz; Ta2's d orbitals hold 3.78 electrons, and dxy + dx²−y² − (dxz + dyz)/2 − dz² is −0.05, with z along the axis of Vzz; Ta3's d orbitals hold 3.88 electrons, and dxy + dx²−y² − (dxz + dyz)/2 − dz² is −0.09, with z along the axis of Vzz. These counts move charge from anions to cations, so they compare only between sites with like neighbours, and to about 0.03 electron. A positive imbalance makes Vzz more positive, but uneven p orbitals, which aren't counted, often outweigh it.", "At Se1, Se2, Se3, Se4 and Se5, a coarser mesh of k-points may change the gradient by up to a quarter, or by 0.04 × 10²¹ V/m² where it is small.", "Where the asymmetry is near 1, Vzz's sign and axis say little.", "The remaining notes are on the crystal's structure and ground state.", "The crystal lies 21 meV per atom above another structure of this formula, a measured one (COD 2310532) in space group P6_3/mmc.", "The magnetic order is undecided, since the lowest states are too close to rank with confidence. DFT often gives a metal weak moments that the real one lacks, so this one's may not be real."]}, "run_times": {"this_property": ["r²SCAN+rVV10 single point with electric field gradients, 2 runs (15 atoms, spin-polarised): 5.0 min (288 k-points) and 9.4 min (630 k-points) on 16 vCPUs (Intel Xeon).", "r²SCAN+rVV10 single point (15 atoms, 288 k-points, spin-polarised): 3.0 min on 16 vCPUs (AMD EPYC).", "Together these used 4.7 vCPU-hours."]}}